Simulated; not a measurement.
{"fragment": "CCHCHCHC", "formula": "C5H3", "face": "Pt(111)", "about": "Part of a network of reactions for the thermal atomic layer deposition of Pt on itself. The slab was cut from the crystal at rev-vdW-DF2's lattice (a = 3.954 Å), and is 6.8 Å thick, with its lowest 50% of atoms held. In rev-vdW-DF2's tests of this slab with Cl, CO and an adatom, a finer k-mesh than the energies' moved an energy of adsorption by up to 0.02 eV (1.5%), a wider cell (where the site was the same) by 0.03 eV (1.7%), and more held layers by 0.04 eV (2.7%), where the percentages are of those energies' mean size.", "method": "Plane-wave PAW DFT. rev-vdW-DF2 made the structures and vibrations, from starts that learned potentials proposed, and r²SCAN+rVV10, optB88-vdW and RPBE are single points on those structures. optB88-vdW is close kin to rev-vdW-DF2, so their agreement shows little, and RPBE has no dispersion, so it binds large fragments too weakly. A star marks what is adsorbed. Each fragment is alone in its cell on a clean face, where a film that grows is crowded and rough. Energies are electronic, with no zero-point energy unless they say so. The slab is Pt76, with its lowest 38 atoms held, in a cell of 1.29 nm² by 25 Å, with a dipole correction. Its k-mesh is 2×2 shifted for structures and 3×3 shifted for energies, which are extrapolated from a Gaussian smearing of 0.2 eV. Each energy had a search for lower electronic states. rev-vdW-DF2's also tested for a magnet, and the other methods have spin only where it found one. Free molecules and solids were relaxed in rev-vdW-DF2 too, in cells and meshes of their own, and each method has one cutoff for them and the slab. Atoms count as bonded within 1.22 times the sum of their covalent radii plus 0.1 Å, and hollows of different stacking aren't told apart. Wavenumbers are with the slab held still, so by the reduced mass the stretch of a bond to one of its atoms is too low, by up to about half where that atom is much the lighter.", "search": "The learned potential PET-MAD relaxed 112 starts, which were made by docking it at random sites. It then tried 96 changes to the lowest. Another learned potential relaxed 144 more starts. DFT relaxed 4 of the proposed structures.", "known_errors": ["Against 9 binding energies of H, O and small molecules on Ru, Rh and Ir, derived from measurements, the mean absolute error was 0.33 eV (29% of the mean size) in rev-vdW-DF2, 0.49 (43%) in r²SCAN+rVV10, 0.33 (29%) in optB88-vdW and 0.29 (25%) in RPBE. In rev-vdW-DF2, all of them were too strong. RPBE's error is mostly that of NH₃ and two alkanes, which it binds too weakly or not at all. In rev-vdW-DF2, 7 differences between them of over 0.2 eV (0.61 on average) were 25% off, and 100% had the right sign. So rev-vdW-DF2 missed our pass mark (0.2 eV and 25%, with differences under 50% off and 85% right in sign). Trends between faces are barely tested. No measured case had a halogen, a precursor or a large ligand, or was on Mo or a compound.", "A random 75 early fragments were searched again, about three times as hard and from another seed. In rev-vdW-DF2 that found a state over 0.1 eV lower (3% of a mean formation energy) in 6 of them, by at most 0.8 eV. The larger ones among them had had about 50 to 65 starts on PET-MAD, where later ones have 112."], "first_starts_that_became_something_else_on_PET-MAD": {"cyclo[CCCHCHCH]*": 8, "CHCCHCHC*": 1, "[C][CH]1[C]2[CH][CH]21*": 1}, "formation_energy_eV": {"reaction": "5 CH4(g) → CCHCHCHC* + 8.5 H2(g)", "rev-vdW-DF2": 4.95, "r²SCAN+rVV10": 5.37, "optB88-vdW": 5.03, "RPBE": 6.59, "range": "1.64 eV, 30% of their mean size (0.42 eV without RPBE)", "signs": "agree"}, "in_rev-vdW-DF2": {"bonded": "C to 3 Pt (×2)", "bonds_to_the_slab_Å": {"C1–Pt(s)": [1.99, 2.02, 2.08], "C8–Pt(s)": [1.99, 2.02, 2.08]}, "own_bonds_Å": {"C1–C2": 1.41, "C2–H3": 1.09, "C2–C4": 1.4, "C4–H5": 1.09, "C4–C6": 1.41, "C6–H7": 1.09, "C6–C8": 1.41}, "bader_charge_e": -0.26, "bader_charges_e": {"C1": -0.24, "C2": 0.01, "H3": 0.07, "C4": 0.02, "H5": 0.05, "C6": 0.01, "H7": 0.07, "C8": -0.24}, "work_function_eV": {"clean": 5.95, "with_it": 5.19}, "d_band_centre_of_the_bonded_atoms_when_clean_eV": -2.18, "largest_move_of_a_slab_atom_Å": 0.18, "wavenumbers_cm-1": "75 171 214 343 367 375 422 502 531 622 685 812 832 923 991 1132 1172 1194 1309 1427 1441 3056 3060 3090", "poses_and_their_eV_above_it_on_the_structures_mesh": [["C to 3 Pt (×2)", 0.0], ["C to 3 Pt (×2)", 0.25], ["C to 3 Pt (×2); C to 1 Pt", 0.34]], "structure_Å": "C1 0.00 0.00 1.24; C2 0.38 0.23 2.58; H3 0.70 -0.64 3.17; C4 0.43 1.49 3.19; H5 0.79 1.53 4.22; C6 0.12 2.71 2.57; H7 0.26 3.64 3.14; C8 -0.33 2.84 1.24; Pt(s) -1.00 1.32 0.09; Pt(s) 1.71 0.17 0.08; Pt(s) -0.65 -1.54 0.16; Pt(s) -1.31 4.18 0.14; Pt(s) 1.39 3.06 0.09"}, "run_times": ["a search for a fragment's poses with the learned potential PET-MAD (84 atoms): 656 s on 16 vCPUs (AMD EPYC).", "relaxations with a learned potential, and not DFT (84 atoms): 14 s on one shared H100.", "rev-vdW-DF2 relaxation of a slab, 5 runs (76 to 84 atoms): 85 to 390 s each on 16 vCPUs (AMD EPYC, Intel Xeon).", "rev-vdW-DF2 single point on a slab, with a search for lower electronic states, 3 runs (76 to 84 atoms): 26 to 805 s each on 16 vCPUs (AMD EPYC, Intel Xeon).", "r²SCAN+rVV10 single point on a slab, with a search for lower electronic states, 2 runs (76 to 84 atoms): 201 to 676 s each on 16 vCPUs (AMD EPYC, Intel Xeon).", "optB88-vdW single point on a slab, with a search for lower electronic states, 2 runs (76 to 84 atoms): 72 to 106 s each on 16 vCPUs (AMD EPYC).", "RPBE single point on a slab, with a search for lower electronic states, 2 runs (76 to 84 atoms): 57 to 88 s each on 16 vCPUs (Intel Xeon).", "rev-vdW-DF2 force constants of an adsorbate by finite differences in the DFT code, 2 runs (84 atoms): 496 to 1,859 s each on 16 vCPUs (AMD EPYC, Intel Xeon)."]}